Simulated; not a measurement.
{"formula": "Rb4Cu2SbP", "space_group": "Amm2", "property": "band gap", "method": {"name": "HSE06, without phonons or spin–orbit coupling, but for the values that name the coupling", "program": "dft", "known_error": "In our tests on 80 compounds of Cu or Ag, HSE06 missed the measured gap by 0.35 eV on average, and was usually too narrow."}, "notes": ["The change that spin–orbit coupling makes to the gap is from HSE06 made self-consistent with it.", "Coordinates of k are in the reciprocal axes of the conventional cell."], "structure": {"cell": {"a": 6.336, "b": 10.671, "c": 7.551}, "sites": [["Rb", "4d", 0, 0.1591, 0], ["Rb", "4e", 0.5, 0.1724, 0.3151], ["Cu", "4c", 0.2926, 0, 0.6855], ["Sb", "2a", 0, 0, 0.4594], ["P", "2b", 0.5, 0, 0.9186]], "relaxed_in": "r²SCAN+rVV10", "starting_structure": "a calculated one from the Open Quantum Materials Database"}, "values": {"band_gap_eV": 1.78, "gap_type": "direct", "valence_top_at": "Γ", "conduction_bottom_at": "Γ", "least_direct_gap_eV": 1.78, "band_gap_with_spin_orbit_eV": 1.76, "gap_type_with_spin_orbit": "indirect, but nearly direct", "least_direct_gap_with_spin_orbit_eV": 1.77}, "ground_state": {"method": "r²SCAN+rVV10", "program": "dft", "energy_above_hull_meV_per_atom": 26, "band_gap_eV": 1.32, "band_gap_with_spin_orbit_eV": 1.31, "magnetic_order": "none"}, "notes_on_the_results": {"notes": ["The valence bands are as high at the zone-boundary point k = (0.5, 0.5, 0.5), to within 0.01 eV."]}, "run_times": {"this_property": ["HSE06 single point with band energies, 2 runs (8 atoms): 20 s (3×3×3 k-mesh, bands at 1 k-point) and 31 s (64 k-points, bands at 2 k-points) on 16 vCPUs (Intel Xeon).", "HSE06+SOC single point with band energies (8 atoms, 3×3×3 k-mesh, bands at 1 k-point): 34 s on 16 vCPUs (AMD EPYC).", "Together these used 23 vCPU-minutes."]}}